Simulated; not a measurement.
{"formula": "TaFe4Pd", "space_group": "F-43m", "property": "magnetic moments under pressure", "method": {"name": "r²SCAN, from cells of slightly less and more volume with the shape and atoms relaxed, at 0 K", "program": "dft", "known_error": "In our tests of r²SCAN on three strongly magnetic metals, the net moment's fall with pressure was within 12% of the measured one in two of them, but three times too small in YFe₂, and in 29 crystals whose d ln m/d ln V was 1 or more, another meta-GGA found no magnetic order in half, and typically differed by a factor of two in the rest."}, "notes": ["The values leave out spin–orbit coupling.", "The remaining notes are on the crystal's structure and ground state.", "r²SCAN puts the magnetic metals Cr, Fe and Co too low in energy beside many of their compounds, so one that has been made can seem unstable, most of all where that element is among its competing phases.", "The magnetic orders were compared without spin–orbit coupling, which is strong on Ta, and can change which is lowest.", "r²SCAN can give a metal moments that are too large, or that the real one lacks, and can choose the wrong order."], "structure": {"cell": {"a": 6.8}, "sites": [["Ta", "4a", 0, 0, 0], ["Fe", "16e", 0.626, 0.626, 0.626], ["Pd", "4c", 0.25, 0.25, 0.25]], "relaxed_in": "r²SCAN", "starting_structure": "a calculated one from the Alexandria database"}, "values": {"log_moment_slope_with_log_volume": 0.84, "hydrostatic_bulk_modulus_GPa": 194}, "ground_state": {"method": "r²SCAN", "program": "dft", "energy_above_hull_meV_per_atom": 57, "magnetic_order": "ferrimagnetic"}, "notes_on_the_results": {"notes": ["With 2% less and more volume (steps of 0.02 in ln V), and the shape and atoms relaxed, in the same magnetic order, the pressure changes by +4.03 and −3.71 GPa, which is a bulk modulus of 194 GPa.", "The integral of the spin density's size, which is 2.03 μB per atom, changes by −1.70% when squeezed and by +1.64% when stretched, so d ln m/d ln V is 0.84. The net moment changes by −0.062 and +0.039 μB per formula unit."]}, "run_times": {"this_property": ["r²SCAN relaxation in a fixed cell, 3 runs (6 atoms, 10×10×10 k-mesh, spin-polarised, 3 steps): 7 to 14 s each on 16 vCPUs, summing to 28 s."]}}